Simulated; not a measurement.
{"series": "Substitutes for Zn, and its vacancy, at the perfect basal screw dislocation (shuffle set) in ZnO", "what_changes": "the defect", "about": "These values are gathered from the members' own records, and the series may have further members that aren't given here. A pair of members is compared in the methods that have both. The methods disagree on it if two put it in opposite orders, each by more than any stated margin, and it's otherwise too close to tell if one is within that margin. Signs are counted likewise. A percentage is null where the mean size is within the margin. Agreement between methods doesn't show that they're right.", "quantities": [{"quantity": "the binding energy at the best place found, with the Fermi level at mid-gap unless a note says otherwise, in eV (positive for attraction)", "methods_and_checks": ["Plane-wave PAW DFT, on periodic arrays of dislocations 1 to 4 nm apart. r²SCAN relaxed the structures, and the other methods are single points. This kind of calculation missed its small check against measurements. In Si, r²SCAN binds neutral O 44% and neutral B 90% more strongly than measured, and neutral Au 53% more weakly, though measurements average over sites. A weaker check of sites, mostly against images of nitride alloys, passed with 9 of 10: in eight cases in GaN, AlN and diamond (four from one experiment) r²SCAN puts the solute on the observed side of the core, as its size alone would, and in GaN it picks the dislocation that gathers more Al, but not the one that gathers more Mg. Binding energies in other hosts, and the charge levels, are unchecked."], "members": [{"member": "vacancy", "note": "Its charge is −2 at the core and −2 in the perfect crystal.", "r²SCAN": 0.94, "HSE06": 1.0, "dielectric-dependent r²SCAN hybrid": 1.02}, {"member": "Li", "note": "Its charge is −1 at the core and −1 in the perfect crystal.", "r²SCAN": 0.23, "HSE06": 0.28, "dielectric-dependent r²SCAN hybrid": 0.31}, {"member": "Na", "note": "Its charge is −1 at the core and −1 in the perfect crystal.", "r²SCAN": 0.59, "HSE06": 0.61, "dielectric-dependent r²SCAN hybrid": 0.64}, {"member": "Mg", "note": "Its record lists doubts.", "r²SCAN": -0.01, "HSE06": 0.0, "dielectric-dependent r²SCAN hybrid": 0.0}, {"member": "Al", "note": "Its charge is +1 at the core and +1 in the perfect crystal.", "r²SCAN": 0.03, "HSE06": 0.04, "dielectric-dependent r²SCAN hybrid": 0.04}, {"member": "Fe", "note": "Its charge is +1 at the core and +1 in the perfect crystal.", "r²SCAN": 0.07, "HSE06": 0.08, "dielectric-dependent r²SCAN hybrid": 0.07}, {"member": "Cu", "r²SCAN": 0.57, "HSE06": 0.51, "dielectric-dependent r²SCAN hybrid": 0.47}, {"member": "Ga", "note": "Its charge is +1 at the core and +1 in the perfect crystal.", "r²SCAN": 0.04, "HSE06": 0.05, "dielectric-dependent r²SCAN hybrid": 0.05}, {"member": "Ag", "note": "Its charge is 0 at the core and −1 in the perfect crystal.", "r²SCAN": 0.95, "HSE06": 0.98, "dielectric-dependent r²SCAN hybrid": 0.97}, {"member": "Cd", "r²SCAN": 0.53, "HSE06": 0.53, "dielectric-dependent r²SCAN hybrid": 0.56}, {"member": "In", "note": "Its charge is +1 at the core and +1 in the perfect crystal.", "r²SCAN": 0.33, "HSE06": 0.33, "dielectric-dependent r²SCAN hybrid": 0.34}, {"member": "Sn", "note": "Its charge is +2 at the core and +2 in the perfect crystal. Its record lists doubts.", "r²SCAN": 0.42, "HSE06": 0.45, "dielectric-dependent r²SCAN hybrid": 0.48}, {"member": "Hg", "r²SCAN": 0.67, "HSE06": 0.66, "dielectric-dependent r²SCAN hybrid": 0.69}], "agreement": {"margin": 0.03, "all methods": {"on_each_member's_sign": {"agree": 11, "disagree": 0, "too_close_to_tell": 2}, "on_each_pair's_order": {"agree": 70, "disagree": 1, "too_close_to_tell": 7}}, "HSE06 against r²SCAN": {"on_each_member's_sign": {"agree": 11, "disagree": 0, "too_close_to_tell": 2}, "on_each_pair's_order": {"agree": 73, "disagree": 0, "too_close_to_tell": 5}, "mean_difference": 0.0123, "mean_absolute_difference_as_percent_of_the_mean_size": 5.6, "mean_absolute_difference_in_changes_between_members_as_percent_of_their_mean_size": 8.2}, "dielectric-dependent r²SCAN hybrid against r²SCAN": {"on_each_member's_sign": {"agree": 11, "disagree": 0, "too_close_to_tell": 2}, "on_each_pair's_order": {"agree": 70, "disagree": 1, "too_close_to_tell": 7}, "mean_difference": 0.0215, "mean_absolute_difference_as_percent_of_the_mean_size": 8.9, "mean_absolute_difference_in_changes_between_members_as_percent_of_their_mean_size": 12.1}}}]}